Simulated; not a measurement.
{"formula": "Pb2Pa2Se7", "space_group": "Imm2", "property": "orbital make-up of the electronic states", "method": {"name": "r²SCAN+rVV10, with Löwdin's projections of the states", "program": "our DFT code", "known_error": "In our tests on 61 crystals, our DFT code and VASP agreed within 0.05 eV on a centre and 1 point on a share nine times in ten, but another choice of orbitals often changes a share by 10 to 60% of itself, and typically moves a centre by 0.1 eV, or by 0.3 for an early metal's d and 0.7 for a metal's p."}, "notes": ["Our DFT code projects the states on free atoms' orbitals, made orthogonal by Löwdin's method, and our own script averages over energy, so counts and shares are approximate.", "A shell's centre is the mean energy of the middle 80% of its filled states, over all its element's atoms, and its marks are the means around their 10% and 90% points. Its count includes its share of the bonds, so a formally empty shell has one too.", "Energies are from the valence-band top, and states are counted down to −12 eV, or −17 for Pb 6s, Pb 6p, Pa 6d and Se 4p. A shell may have gaps between its marks, so its centre is a mean and needn't be a level. Weight in a distant band can pull a mark far out, and the centre too.", "In reality the 5f states of Pa are much changed by spin–orbit coupling and by correlation, which are left out, so their figures are only a rough guide.", "The shares of the highest filled and the lowest empty state are means over any states that are degenerate with them. Those within 0.3 eV can differ, since a flatter band nearby can outweigh that state.", "The rest of the states lies in shells that aren't named, such as most elements' outer s, or in no orbital, as between the atoms. Most metals' empty p shells aren't projected on, so their neighbours' counts and shares take in part of that weight.", "The d shell of Pa is wide enough to take in part of the neighbours' states, so its weight in the filled states can be too high.", "These states are calculated without spin–orbit coupling, which would split Pb 6p and Se 4p, and could mix or swap the make-up of the band edges.", "The remaining notes are on the crystal's structure and ground state.", "Few compounds of Pa have been made, so a missing competing phase is likelier than usual.", "The ground state's two gaps alone don't show whether spin–orbit coupling has inverted the bands.", "Without spin–orbit coupling, the gap in r²SCAN+rVV10 of a compound of Pb, Bi or Po can be far wider than the real one, as it is in PbTe and Bi₂Te₃.", "With spin–orbit coupling a gap in r²SCAN+rVV10 is usually too narrow, unless the bands are inverted, so it needn't be nearer the real one than the gap without."], "values": {"filled_shells": {"Pb 6s": {"electrons_per_atom": 1.9, "centre_eV": -7.5, "lower_mark_eV": -10.1, "upper_mark_eV": -1.9}, "Pb 6p": {"electrons_per_atom": 1.6, "centre_eV": null, "lower_mark_eV": null, "upper_mark_eV": -1.4}, "Pa 6d": {"electrons_per_atom": 2.7, "centre_eV": null, "lower_mark_eV": null, "upper_mark_eV": -1.7}, "Pa 5f": {"electrons_per_atom": 1.6, "centre_eV": -1.77, "lower_mark_eV": -3.4, "upper_mark_eV": -0.7}, "Se 4p": {"electrons_per_atom": 4.3, "centre_eV": -2.66, "lower_mark_eV": -4.8, "upper_mark_eV": -0.9}}, "shares_within_0.3_eV_of_the_valence_band_top_percent": {"Se 4p": 82, "Pa 5f": 11, "Pa 6d": 2, "Pb 6p": 1, "Pb 6s": 1, "the rest": 3}, "shares_within_0.3_eV_of_the_conduction_band_bottom_percent": {"Pa 5f": 91, "Pa 6d": 3, "Se 4p": 3, "Pb 6p": 2, "the rest": 1}, "shares_of_the_highest_filled_state_percent": {"Se 4p": 88, "Pa 5f": 5, "Pa 6d": 3, "Pb 6p": 1, "Pb 6s": 1, "the rest": 3}, "shares_of_the_lowest_empty_state_percent": {"Pa 5f": 92, "Pb 6p": 4, "Se 4p": 2, "Pa 6d": 1, "the rest": 1}}, "structure": {"cell": {"a": 4.03, "b": 15.439, "c": 9.117}, "sites": [["Pb", "2a", 0, 0, 0], ["Pb", "2b", 0, 0.5, 0.0194], ["Pa", "4d", 0, 0.2421, 0.2397], ["Se", "2a", 0, 0, 0.3045], ["Se", "4d", 0, 0.1298, 0.7275], ["Se", "4d", 0, 0.3169, 0.9354], ["Se", "4d", 0, 0.3455, 0.5522]], "relaxed_in": "r²SCAN+rVV10", "starting_structure": "a calculated one from the Alexandria database"}, "ground_state": {"method": "r²SCAN+rVV10", "program": "our DFT code", "energy_above_hull_meV_per_atom": 29, "magnetic_order": "none"}, "notes_on_the_results": {"notes": ["Part of Pb 6p lies far down, among the s bands, which pull its lower mark down to −12.7 eV, and can pull its centre too, which comes out at −4.30 eV, so neither is given as a value.", "Part of Pa 6d lies far down, among the s bands, which pull its lower mark down to −12.8 eV, and can pull its centre too, which comes out at −4.67 eV, so neither is given as a value."]}, "run_times": {"this_property": ["Our DFT code, r²SCAN+rVV10 single point with density of states (11 atoms, 8×8×8 k-mesh, 14×14×14 k-mesh for the density of states): 4.7 min on 16 vCPUs (Intel Xeon)."]}}